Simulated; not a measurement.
{"formula": "KCeTiO4", "space_group": "P4/nmm", "property": "electric field gradients and quadrupole couplings", "method": {"name": "r²SCAN+U (U = 1 eV on Ce and 1.4 eV on Ti)", "program": "dft", "known_error": "In our tests on 74 crystals, none a known magnet or with a U, 83 quadrupole couplings lay typically 10% from the measured ones, but small ones can be far off, and in four salts with nearly degenerate d orbitals Fe's Mössbauer splittings were mostly 1.6 to 3 times too large."}, "notes": ["The gradients are for atoms at rest. Vzz is the tensor's principal value of largest size. A coupling is the size of eQVzz/h, for the isotope's tabulated quadrupole moment Q (Stone, IAEA, INDC(NDS)-0833, 2021). A site's number counts its element's sites in the structure's order.", "Spin–orbit coupling is left out, which can move the gradients at and beside Ce. In our tests it moved some heavy elements' by next to nothing, and Bi's in Bi₂Se₃ by over half.", "The gradients are those of the magnetic state, whose order, uneven filling of the orbitals or slight distortion can give a site a gradient or an asymmetry that the structure's symmetry forbids. Where it makes a site's atoms differ, the largest is given. An NQR line leaves out the hyperfine field of that order, which would split it.", "The remaining notes are on the crystal's structure and ground state.", "In our tests on UO₂, CeO₂ and CeF₃, the gap in r²SCAN+U was about 1 to 3 eV too narrow (against the measured gaps in Chen and Kaltsoyannis, J. Phys. Chem. C 126, 11426, 2022; Lukens et al., Chemical Science, 2023; and Itoh et al., Journal of Luminescence, 2009).", "r²SCAN+U can choose the wrong magnetic order, or give one to a crystal that really has none."], "caution": "The crystal's structure or ground state is in some doubt; see the notes after the results.", "structure": {"origin_choice": 2, "cell": {"a": 3.824, "c": 13.462}, "sites": [["K", "2c", 0.25, 0.25, 0.0923], ["Ce", "2c", 0.25, 0.25, 0.3958], ["Ti", "2c", 0.25, 0.25, 0.7572], ["O", "2c", 0.25, 0.25, 0.5677], ["O", "2c", 0.25, 0.25, 0.8869], ["O", "4f", 0.75, 0.25, 0.2744]], "relaxed_in": "r²SCAN+U (U = 1 eV on Ce and 1.4 eV on Ti)", "starting_structure": "a calculated one, made by putting other elements into a structure from the Materials Project or the Crystallography Open Database and relaxing it with the learned potential PET-OMat"}, "values": {"sites": {"K": {"Vzz_1e21_V_per_m2": 1.59, "asymmetry": 0.13, "isotope": "39K", "quadrupole_coupling_size_MHz": 2.32, "highest_NQR_line_MHz": 1.16}, "Ce": {"Vzz_1e21_V_per_m2": null}, "Ti": {"Vzz_1e21_V_per_m2": 1.11, "asymmetry": 0.12, "Vzz_axis": "along c (towards a neighbouring O)", "isotope": "49Ti", "quadrupole_coupling_size_MHz": 6.65, "highest_NQR_line_MHz": 1.42}, "O1": {"Vzz_1e21_V_per_m2": -2.14, "asymmetry": 0.12, "isotope": "17O", "quadrupole_coupling_size_MHz": 1.33, "highest_NQR_line_MHz": 0.396}, "O2": {"Vzz_1e21_V_per_m2": -0.26, "asymmetry": 0.24, "isotope": "17O", "quadrupole_coupling_size_MHz": 0.164, "highest_NQR_line_MHz": 0.049}, "O3": {"Vzz_1e21_V_per_m2": 2.31, "asymmetry": 0.19, "isotope": "17O", "quadrupole_coupling_size_MHz": 1.43, "highest_NQR_line_MHz": 0.426}}}, "ground_state": {"method": "r²SCAN+U", "program": "dft", "energy_above_hull_meV_per_atom": 0, "magnetic_order": "ferromagnetic", "kind_of_order_is_decided_in_this_method": false}, "notes_on_the_results": {"notes": ["In 10²¹ V/m², Vzz comes out as −12.6 (asymmetry 0.18) at Ce. That isn't given as a value, since the f shell may be partly filled, and this calculation can't be relied on for which of its orbitals are filled.", "The remaining notes are on the crystal's structure and ground state.", "The magnetic order is undecided, since the lowest states are too close to rank with confidence.", "An order of the f orbitals strains the crystal by up to 0.3%, which is averaged out in the structure that is given.", "The electrons with a U may settle in several states, and this is the lowest that a search found in this cell."]}, "run_times": {"this_property": ["r²SCAN+U single point with electric field gradients (14 atoms, 196 k-points, spin-polarised): 33 s on 16 vCPUs (Intel Xeon)."]}}